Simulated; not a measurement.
{"formula": "La5Pt2In", "space_group": "I4/mcm", "property": "relaxed structure and formation energy", "method": {"name": "r²SCAN", "program": "dft", "known_error": "On alloys and other crystals with few anions or none in our tests, it missed measured formation enthalpies by 0.05 eV per atom and volumes by 1.5% on average. Its competing phases and elements may have used any of our builds. Put on one zero, their energies agreed within 0.13 meV per atom in nine of ten, but about one magnetic run in fifty ended in another state."}, "notes": ["A learned potential took the relaxation's first steps, and DFT finished it. No distortion of lower symmetry was looked for, except any that an order of spins or orbitals brings, so the crystal may be unstable against one.", "The values with spin–orbit coupling rest on a further run, with no atom moved and the spins started along c. All the others leave it out.", "The hull is built from a list of measured and predicted phases of these elements, in the same method. Most of those were relaxed by a learned potential and then loosely by DFT, which in a few left the potential's cell as it was.", "In our tests the cohesive energies of 22 transition metals missed by 0.4 eV per atom on average, and a compound carries its elements' errors in proportion.", "The states at the Fermi level are averaged over about 0.1 eV.", "A label such as La1 counts that element's sites, in the structure's order.", "The formation energy is relative to double hcp La, fcc Pt and tetragonal In.", "Our list of phases has no other structure of this formula, so none was compared."], "caution": "Some of these results are doubtful; see the notes after them.", "values": {"formation_energy_eV_per_atom": -0.853, "energy_above_hull_meV_per_atom": 13, "cohesive_energy_eV_per_atom": 5.03, "band_gap_eV": 0.0, "states_at_fermi_level_per_eV_per_atom": 0.88, "unenhanced_sommerfeld_coefficient_mJ_per_K2_per_mol_of_atoms": 2.06, "density_g_per_cm3": 8.28, "volume_Å3_per_atom": 30.08, "magnetic_order": "ferromagnetic", "kind_of_order_is_decided_in_this_method": false, "net_moment_μB_per_formula_unit": 0.41, "formation_energy_with_spin_orbit_eV_per_atom": -0.846, "band_gap_with_spin_orbit_eV": 0.0, "states_at_fermi_level_with_spin_orbit_per_eV_per_atom": 0.86, "dimensions_of_bonding": 3, "is_polar": false, "nearest_neighbours_Å": {"La–Pt": 3.06, "La–In": 3.49}, "neighbours": {"La1": "4 Pt at 3.20 Å, 2 In at 3.54 Å and 8 La at 3.65 Å", "La2": "3 Pt (1 at 3.06 and 2 at 3.12 Å), 2 In at 3.49 Å and 5 La at 3.65 to 3.87 Å", "Pt": "8 La (2 at 3.06, 4 at 3.12 and 2 at 3.20 Å) and 1 Pt at 3.19 Å", "In": "10 La (8 at 3.49 and 2 at 3.54 Å)"}, "lowest_mixture_of_other_formulas": [{"formula": "La12Pt7In", "space_group": "I4/mcm", "share_of_atoms": 0.556, "formation_energy_eV_per_atom": -1.021, "structure_is_by_analogy": true}, {"formula": "La5In3", "space_group": "I4/mcm", "share_of_atoms": 0.259, "formation_energy_eV_per_atom": -0.547, "structure_is_by_analogy": true}, {"formula": "La7Pt3", "space_group": "P6_3mc", "share_of_atoms": 0.185, "formation_energy_eV_per_atom": -0.844, "structure_is_from": "the Materials Project"}], "energy_above_that_mixture_meV_per_atom": 13}, "structure": {"cell": {"a": 8.24, "c": 14.175}, "sites": [["La", "4c", 0, 0, 0], ["La", "16l", 0.1594, 0.6594, 0.1366], ["Pt", "8h", 0.3632, 0.8632, 0], ["In", "4a", 0, 0, 0.25]], "relaxed_in": "r²SCAN", "before_relaxation": {"source": "a calculated one from the Alexandria database", "space_group": "I4/mcm", "cell": {"a": 8.23, "c": 14.117}, "sites": [["La", "4c", 0, 0, 0], ["La", "16l", 0.1602, 0.6602, 0.1379], ["Pt", "8h", 0.3642, 0.8642, 0], ["In", "4a", 0, 0, 0.25]]}}, "notes_on_the_results": {"notes": ["The relaxed crystal is itself among the listed phases, one from Alexandria.", "The magnetic order is undecided, since the lowest states are too close to rank with confidence. DFT often gives a metal weak moments that the real one lacks, so this one's may not be real."]}, "run_times": {"relaxation_and_ground_state": ["The learned potential PET-MAD, first guess at the structure, which DFT may not use (16 atoms): 11 s on 4 vCPUs (AMD EPYC).", "r²SCAN single point, 7 runs (16 atoms): from 14 s (75 k-points, light settings) to 56 s (75 k-points, spin-polarised, light settings) on 4 vCPUs (AMD EPYC), summing to 5.0 min.", "r²SCAN single point, 4 runs (16 atoms, spin-polarised): from 31 s to 67 s (both of those: 75 k-points, light settings) on 16 vCPUs (AMD EPYC), summing to 3.6 min.", "r²SCAN relaxation (16 atoms, 5×5×5 k-mesh, spin-polarised, 5 steps): 50 s on 16 vCPUs (AMD EPYC).", "r²SCAN single point with band energies (16 atoms, 200 k-points, bands at 61 k-points, spin-polarised): 84 s on 16 vCPUs (AMD EPYC).", "r²SCAN single point with density of states (16 atoms, 75 k-points, 600-point k-mesh for the density of states, spin-polarised): 48 s on 16 vCPUs (AMD EPYC).", "r²SCAN+SOC single point with density of states (16 atoms, 75 k-points, 600-point k-mesh for the density of states): 3.4 min on 16 vCPUs (AMD EPYC).", "Together these used 3.0 vCPU-hours."]}}